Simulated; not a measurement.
{"formula": "La4GaGe2", "space_group": "I-42d", "property": "Bader charges", "method": {"name": "r²SCAN, with Bader's analysis of the density", "program": "our DFT code", "known_error": "In our tests on over 100 crystals, our DFT code's and VASP's mean charges of an element differed by 0.01 e in the median, and by about 0.3 e at most, in perchlorates, where our DFT code's match a calculation with all the electrons."}, "notes": ["A Bader charge is not an oxidation state: in a salt it's usually smaller, and in an alloy it also counts how the atoms share the space.", "Our own script averages the atoms' charges, and gives any maximum of the density on a bond between two like atoms of a non-metal or metalloid to those atoms.", "Electrons between the atoms, as in an electride, count as an atom's unless the density has a maximum there."], "structure": {"cell": {"a": 9.379, "c": 9.41}, "sites": [["La", "16e", 0.0698, 0.18, 0.3087], ["Ga", "4a", 0, 0, 0], ["Ge", "8d", 0.374, 0.25, 0.125]], "relaxed_in": "r²SCAN", "starting_structure": "a calculated one from the Alexandria database"}, "values": {"mean_charges_e": {"La": 1.32, "Ga": -1.63, "Ge": -1.83}, "mean_basin_volumes_Å3": {"La": 25.5, "Ga": 34.7, "Ge": 35.2}}, "ground_state": {"method": "r²SCAN", "program": "our DFT code", "energy_above_hull_meV_per_atom": 54, "magnetic_order": "none"}, "run_times": {"this_property": ["Our DFT code, r²SCAN single point with Bader charges (14 atoms, 6×6×6 k-mesh): 98 s on 4 vCPUs (AMD EPYC)."]}}